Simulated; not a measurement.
{"formula": "K2AgCuCl4", "space_group": "Imma", "property": "spin–orbit splittings at the band edges", "method": {"name": "r²SCAN with spin–orbit coupling", "program": "dft", "known_error": "In our tests on 11 semiconductors with no atom heavier than tellurium, r²SCAN's split-off energies were typically 5% under the measured ones (in Carrier and Wei, arXiv:cond-mat/0403409), while its gaps are usually too narrow, and its spin splittings have had only one test against measurement (Sakano et al., arXiv:1205.3005)."}, "notes": ["The bands, and so the gap, were made self-consistent with spin–orbit coupling, with no atom moved.", "The crystal has an inversion, which with time reversal keeps every level twofold, so no band's spins are split.", "Coordinates of k are in the reciprocal axes of the conventional cell.", "The remaining notes are on the crystal's structure and ground state.", "r²SCAN binds monovalent Cu in halides too weakly against divalent Cu and the metal, by 0.3 to 0.5 eV for each Cu atom in our tests against measurement. So it makes the real CuCl, CuBr and CuI unstable, and halides with less Cu too stable.", "r²SCAN+rVV10 puts Cu's and Ag's filled d levels too high, so such a compound's gap is typically 1 to 2 eV too narrow, and can close."], "caution": "The crystal's structure or ground state is in some doubt; see the notes after the results.", "values": {"r²SCAN_gap_without_the_coupling_eV": 2.53, "r²SCAN_gap_with_the_coupling_eV": 2.5, "valence_top_at": "zone-boundary point k = (0, 0.5, 0.5)", "conduction_bottom_at": "Γ", "valence_spin_splitting_meV": 0, "valence_spin_splitting_coefficient_α_eV_Å": 0, "conduction_spin_splitting_meV": 0, "conduction_spin_splitting_coefficient_α_eV_Å": 0}, "structure": {"cell": {"a": 8.903, "b": 8.65, "c": 10.727}, "sites": [["K", "4a", 0, 0, 0], ["K", "4c", 0.25, 0.25, 0.25], ["Ag", "4b", 0, 0, 0.5], ["Cu", "4d", 0.25, 0.25, 0.75], ["Cl", "8h", 0, 0.0134, 0.2738], ["Cl", "8i", 0.2459, 0.25, 0.9524]], "relaxed_in": "r²SCAN+rVV10", "starting_structure": "a calculated one from the Alexandria database"}, "ground_state": {"method": "r²SCAN+rVV10", "program": "dft", "energy_above_hull_meV_per_atom": 81, "magnetic_order": "none"}, "notes_on_the_results": {"notes": ["Without the coupling, neither edge is a threefold level that lies clear of the other bands, so no split-off energy is given.", "The remaining notes are on the crystal's structure and ground state.", "The crystal's relaxation moved far from the starting structure."]}, "run_times": {"this_property": ["r²SCAN single point, 2 runs (16 atoms): 6 s (3×3×3 k-mesh) and 12 s (108 k-points) on 4 vCPUs (AMD EPYC).", "r²SCAN single point with band energies (16 atoms, 3×3×3 k-mesh, bands at 56 k-points): 18 s on 16 vCPUs (Intel Xeon).", "r²SCAN single point with band energies (16 atoms, 3×3×3 k-mesh, bands at 21 k-points): 13 s on 4 vCPUs (AMD EPYC).", "r²SCAN+SOC single point with band energies (16 atoms, 3×3×3 k-mesh, with a search for the band edges over many further k-points): 35 s on 16 vCPUs (Intel Xeon).", "Together these used 16 vCPU-minutes."]}}